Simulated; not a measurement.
{"series": "Displacing an atom A, bonded to 4 X, in crystals AX of the wurtzite structure, with the kick's direction fixed (random direction 3, along [−0.73 1 −0.27 −0.28], 43° from pointing at a bonded neighbour)", "what_changes": "the crystal", "about": "These values are gathered from the members' own records, and the series may have further members that aren't given here. A pair of members is compared in the methods that have both. The methods disagree on it if two put it in opposite orders, each by more than any stated margin, and it's otherwise too close to tell if one is within that margin. Signs are counted likewise. A percentage is null where the mean size is within the margin. Agreement between methods doesn't show that they're right.", "quantities": [{"quantity": "the threshold displacement energy for any lasting damage, in eV", "methods_and_checks": ["Molecular dynamics in r²SCAN, in VASP, from rest, in cells of about 140 to 200 atoms. The damage may be among any of the crystal's elements, and not only the struck one. In tetrahedral semiconductors this method passed its check against measurements. It sets r²SCAN's least threshold for a vacancy and an interstitial, over 10 to 16 directions, against one study's least threshold for each atom, as measured by irradiation with electrons: Si in Si, 10.4 against 12.9 eV (−19%, Loferski and Rappaport, Phys. Rev. 111, 432 (1958)); Ge in Ge, 9.52 against 14.5 eV (−34%, Loferski and Rappaport, Phys. Rev. 111, 432 (1958)); C in diamond, 31.1 against 35 eV (−11%, Phys. Rev. B 14, 3690 (1976)); C in SiC (3C), 18 against 21 eV (−14%, Limoge, C. R. Physique 9, 370 (2008)); As in GaAs, 10.4 against 10 eV (+4%, Barry et al., IEEE Trans. Nucl. Sci. 37, 1726 (1990)); P in InP, 10.4 against 8 eV (+30%, Massarani and Bourgoin, Phys. Rev. B 34, 2470 (1986)); Ga in GaN, 23.7 against 19 eV (+25%, IEEE Trans. Nucl. Sci. (2002)). The median error is 19%, against a pass mark of 25%. Of the 13 pairs whose measured values differ by a factor of 1.5 or more, 11 are in the right order, against a mark of 80%, and the error in their log ratios is 32% of those ratios' size, against a mark of 50%. Our rule for an empty site was changed after InP's first results had been seen. That is 7 of the 14 atoms that were planned, and the rest were left out for their cost and their little use in chips. Indium in InP wasn't among them, as its two measurements disagree (3 to 4 eV, and 6.7), but our 10.4 eV is at least 55% over both, and with 6.7 the pairs' order would just miss its mark. Our damage may be among any element and has to last only a picosecond or less, whereas a measurement is put down to one element, and sees only defects that last far longer."], "members": [{"member": "Al in AlN", "r²SCAN": 84.8}, {"member": "Ga in GaN", "note": "At 61.6 eV the damage is inferred and wasn't seen, since its chain of replacements ran right across the periodic cell into the image of its own vacancy.", "r²SCAN": 59.0}]}, {"quantity": "the threshold displacement energy for a vacancy and an interstitial, in eV", "methods_and_checks": ["Molecular dynamics in r²SCAN, in VASP, from rest, in cells of about 140 to 200 atoms. The damage may be among any of the crystal's elements, and not only the struck one. In tetrahedral semiconductors this method passed its check against measurements. It sets r²SCAN's least threshold for a vacancy and an interstitial, over 10 to 16 directions, against one study's least threshold for each atom, as measured by irradiation with electrons: Si in Si, 10.4 against 12.9 eV (−19%, Loferski and Rappaport, Phys. Rev. 111, 432 (1958)); Ge in Ge, 9.52 against 14.5 eV (−34%, Loferski and Rappaport, Phys. Rev. 111, 432 (1958)); C in diamond, 31.1 against 35 eV (−11%, Phys. Rev. B 14, 3690 (1976)); C in SiC (3C), 18 against 21 eV (−14%, Limoge, C. R. Physique 9, 370 (2008)); As in GaAs, 10.4 against 10 eV (+4%, Barry et al., IEEE Trans. Nucl. Sci. 37, 1726 (1990)); P in InP, 10.4 against 8 eV (+30%, Massarani and Bourgoin, Phys. Rev. B 34, 2470 (1986)); Ga in GaN, 23.7 against 19 eV (+25%, IEEE Trans. Nucl. Sci. (2002)). The median error is 19%, against a pass mark of 25%. Of the 13 pairs whose measured values differ by a factor of 1.5 or more, 11 are in the right order, against a mark of 80%, and the error in their log ratios is 32% of those ratios' size, against a mark of 50%. Our rule for an empty site was changed after InP's first results had been seen. That is 7 of the 14 atoms that were planned, and the rest were left out for their cost and their little use in chips. Indium in InP wasn't among them, as its two measurements disagree (3 to 4 eV, and 6.7), but our 10.4 eV is at least 55% over both, and with 6.7 the pairs' order would just miss its mark. Our damage may be among any element and has to last only a picosecond or less, whereas a measurement is put down to one element, and sees only defects that last far longer."], "members": [{"member": "Al in AlN", "r²SCAN": 84.8}, {"member": "Ga in GaN", "note": "At 61.6 eV the damage is inferred and wasn't seen, since its chain of replacements ran right across the periodic cell into the image of its own vacancy.", "r²SCAN": 59.0}]}]}